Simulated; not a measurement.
{"formula": "Zr3IrAu2Zn3", "space_group": "P-62m", "property": "Bader charges", "method": {"name": "r²SCAN, with Bader's analysis of the density", "program": "our DFT code", "known_error": "In our tests on over 100 crystals, our DFT code's and VASP's mean charges of an element differed by 0.01 e in the median, and by about 0.3 e at most, in perchlorates, where our DFT code's match a calculation with all the electrons."}, "notes": ["A Bader charge is not an oxidation state: in a salt it's usually smaller, and in an alloy it also counts how the atoms share the space.", "Our own script averages the atoms' charges, and gives any maximum of the density on a bond between two like atoms of a non-metal or metalloid to those atoms.", "Electrons between the atoms, as in an electride, count as an atom's unless the density has a maximum there.", "The values leave out spin–orbit coupling."], "values": {"mean_charges_e": {"Zr": 1.6, "Ir": -1.43, "Au": -1.66, "Zn": -0.02}, "mean_basin_volumes_Å3": {"Zr": 14.2, "Ir": 22.6, "Au": 24.3, "Zn": 14.7}}, "structure": {"cell": {"a": 7.49, "c": 3.252}, "sites": [["Zr", "3f", 0.3684, 0, 0], ["Ir", "1a", 0, 0, 0], ["Au", "2d", "1/3", "2/3", 0.5], ["Zn", "3g", 0.717, 0, 0.5]], "relaxed_in": "r²SCAN", "starting_structure": "a calculated one from the Open Quantum Materials Database"}, "ground_state": {"method": "r²SCAN", "program": "our DFT code", "energy_above_hull_meV_per_atom": 78, "magnetic_order": "none"}, "run_times": {"this_property": ["Our DFT code, r²SCAN single point with Bader charges (9 atoms, 735 k-points): 56 s on 4 vCPUs (Intel Xeon)."]}}